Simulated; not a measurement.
{"formula": "RbYS2", "space_group": "R-3m", "property": "point defect", "of": {"defect": "Cr on Y's site"}, "method": {"name": "HSE06 supercell at one k-point, with the atoms held where r²SCAN+rVV10 left them after a search in PBEsol, and corrected for its size", "program": "VASP 6.6.1, with our DFT code for the band gap and the permittivities, and pydefect 0.10.1 for the correction", "known_error": "Twelve levels of V to Ni in five semiconductors, none an oxide or halide, lay 0.2 eV too near the valence band on average and up to 0.75."}, "notes": ["Charges from +4 to −3 were calculated, in a supercell of 48 atoms whose images lie 11.4 Å apart. There, at one mean-value k-point, away from Γ, VASP relaxed 50 defect structures with PBEsol, and then, with r²SCAN+rVV10, the best at each charge that the defect held. A relaxation stops, often at its first step in the second functional, once it is predicted to gain under 4 meV more in the first or 8 meV in the second, and that gain is counted. One that runs out of steps may have up to 50 meV left. The size correction (after Kumagai and Oba) uses a static permittivity of 7.2 to 12.4 by axis.", "Only the nearest neighbours are listed, so longer bonds may be left out.", "The remaining notes are on the crystal's structure and ground state.", "The gap in r²SCAN+rVV10 is typically 20 to 30% too narrow, by our tests."], "caution": "Some of these results are doubtful; see the notes after them.", "structure": {"cell": {"a": 4.046, "c": 22.828}, "sites": [["Rb", "3a", 0, 0, 0], ["Y", "3b", 0, 0, 0.5], ["S", "6c", 0, 0, 0.2313]], "relaxed_in": "r²SCAN+rVV10", "starting_structure": "a measured one from the Crystallography Open Database"}, "values": {"host_band_gap_eV": 3.27, "stable_charges": [2, 0, -1], "transition_levels": [{"charges": "+2/0", "above_valence_band_eV": 0.34, "below_conduction_band_eV": 2.93}, {"charges": "0/-1", "above_valence_band_eV": 2.31, "below_conduction_band_eV": 0.96}]}, "ground_state": {"method": "r²SCAN+rVV10", "program": "our DFT code", "energy_above_hull_meV_per_atom": 0, "magnetic_order": "none"}, "notes_on_the_results": {"notes": ["VASP then ran HSE06 on seven of the defect's structures and on the perfect cell, with the atoms held. Those are the states that were stable in r²SCAN or might become so, with any other spin that lay lowest in PBEsol but that neither of the two could hold, and the hybrid hasn't tested any other charge. The valence-band top is the perfect cell's highest level, moved by r²SCAN's step from its k-point to the true top, and the gap of 3.3 eV is HSE06's by our DFT code.", "As the Fermi level rises through the gap, the defect's charge goes from +2 to 0, then −1. (+2/0) lies 0.34 eV above the valence-band top and 2.93 eV below the conduction-band bottom. It takes more than one electron at once (negative U), and there the charge +1 lies 0.40 eV higher. (0/−1) lies 2.31 eV above the valence-band top and 0.96 eV below the conduction-band bottom.", "Counting from the valence-band top, the study from r²SCAN+rVV10's energies, in the same gap, has (+2/0) at 0.20 eV; (0/−1) at 2.60 eV.", "At a charge of +2, with three unpaired electrons and 93% of the atoms' spin on one Cr, it has 6 S at 2.38 to 2.57 Å, where Y had 6 S at 2.76 Å, and lies 0.4 Å off the site, and 2 S atoms have moved 0.8 Å towards the defect's site, and two S have formed a bond of 2.12 Å. At a charge of 0, with three unpaired electrons and 92% of the atoms' spin on one Cr, it has 6 S at 2.55 Å, where Y had 6 S at 2.76 Å. At a charge of −1, with four unpaired electrons and 97% of the atoms' spin on one Cr, it has 6 S at 2.56 to 2.76 Å, where Y had 6 S at 2.76 Å.", "In HSE06 some of the charge is in a band at a charge of −3, so that state is left out.", "At a charge of +1 and −1 at least one starting structure didn't settle, or rearranged the whole cell, and is left out. Where Cr has a partly filled d or f shell, its levels are less sure, since its structures and spins come from semilocal functionals, and a hybrid too can misplace such a shell.", "HSE06 often makes so wide a gap too narrow, by a few tenths of an eV or, in the widest, by over 2 eV, so levels may lie further from one edge or both than is given, and one just inside the true gap may be missed."]}, "run_times": {"this_property": ["Our DFT code, r²SCAN single point, 2 runs (4 atoms): 4 s (100 k-points) and 6 s (392 k-points) on 4 vCPUs (AMD EPYC).", "Our DFT code, r²SCAN single point with band energies, 2 runs (4 atoms, 100 k-points): 4 s (bands at 8 k-points) and 6 s (bands at 68 k-points) on 4 vCPUs (AMD EPYC).", "Our DFT code, HSE06 single point (4 atoms, 100 k-points): 10 s on 16 vCPUs (AMD EPYC).", "Our DFT code, r²SCAN single point with band energies (4 atoms, 196 k-points, bands at 4 k-points): 5 s on 4 vCPUs (AMD EPYC).", "Our DFT code, r²SCAN DFPT Γ-point phonons, permittivity and Born charges with their ground state (4 atoms, 100 k-points, further k-points of its own for the field's response): 23 s on 4 vCPUs (AMD EPYC).", "pydefect, finite-size charge corrections, 58 runs: 2 to 3 s each on 4 vCPUs (AMD EPYC), summing to 2.2 min.", "Its runs, timed or not, include those on the perfect crystal, and the semilocal search for the defect's structures."]}}